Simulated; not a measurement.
{"formula": "Sc2ZnS", "space_group": "Cmcm", "property": "optical response and colour of a metal", "method": {"name": "r²SCAN", "program": "dft", "known_error": "In our tests on 21 metals, its reflectance near 633 nm missed the measured one by 4 percentage points in the median, but by 19 to 28 in copper, TiN and AuAl₂, and in an earlier test by 38 in VN."}, "notes": ["The spectrum is that of independent particles, without local fields or spin–orbit coupling. The free electrons' damping isn't calculated, but taken as 0.1 eV. The transitions between bands are smeared by 0.1 eV, and their lifetimes, which would smooth peaks and dips, are left out.", "A reflectance is a flat surface's at normal incidence, and the colour is that of its mirror reflection in daylight. They and ε are means over polarisations. The film is free-standing and has that mean ε, and the sunlight is AM1.5G. The sphere is far smaller than the wavelength, and a value for a range is a mean over photon energy.", "The lowest plasmon is taken as the first energy at which ε₁ rises through zero with an ε₂ under 2, or under 5 if that zero is sharp. The strongest peak of energy loss can lie far higher. Over 8 eV ε₁ often grazes zero, so the plasmon can be many eV wide, and another zero could have counted. Its energy hasn't been tested against measurement."], "structure": {"cell": {"a": 3.701, "b": 20.879, "c": 3.826}, "sites": [["Sc", "4c", 0, 0.072, 0.25], ["Sc", "4c", 0, 0.3164, 0.25], ["Zn", "4c", 0, 0.4596, 0.25], ["S", "4c", 0, 0.1929, 0.25]], "relaxed_in": "r²SCAN", "starting_structure": "a calculated one from the Alexandria database"}, "values": {"unscreened_plasma_energy_of_free_electrons_eV": 3.4, "least_unscreened_plasma_energy_over_polarisations_eV": 2.72, "polarisation_of_plasmon_and_onset": "along c", "lowest_plasmon_eV": 12.38, "interband_onset_eV": null, "reflectance_percent": {"450 nm": 32, "550 nm": 48, "633 nm": 61, "650 nm": 62}, "permittivity_at_633_nm": {"ε1": -6.7, "ε2": 9.3}, "interband_ε2": {"0.5 eV": 50, "0.75 eV": 57, "1 eV": 31, "1.25 eV": 22, "1.5 eV": 16, "2 eV": 8.3, "3 eV": 5.6, "5 eV": 5.9}, "plasmonic_quality_−ε1/ε2_at_633_nm": 0.72, "colour_CIELAB": {"L*": 75, "a*": 4, "b*": 20, "C*": 20}, "sunlight_absorbed_by_an_opaque_piece_percent": 43, "daylight_through_a_10_nm_film_percent": 49, "width_of_hyperbolic_range_eV": 0.0, "absorption_of_a_small_sphere_in_water_um2_per_um3": {"400 to 700 nm": 32, "700 to 1350 nm": 6.8}, "mean_interband_ε2_from_800_to_2500_nm": 35}, "ground_state": {"method": "r²SCAN", "program": "dft", "energy_above_hull_meV_per_atom": 21, "magnetic_order": "none"}, "notes_on_the_results": {"notes": ["The free electrons' plasma energy is 3.40 eV (3.6 along a, 2.7 along b and 3.8 along c). The plasmon is given for light polarised along c, where the crystal conducts best. That polarisation's ε₁ first rises through zero at 2.42 eV, but with an ε₂ of 4.3 that is too damped to count as a plasmon. With such a loss a zero counts only if its width is under a fifth of its energy, and this one's width is 0.81 eV. The lowest zero that is sharp, or has little loss, is the plasmon at 12.38 eV.", "Up to 8 eV, the mean ε₂ of the transitions between bands has local peaks of 61 at 0.6 eV, 7.2 at 4.2 eV and 7.0 at 6.2 eV. For light polarised along c, the ε₂ of the transitions between bands is already over 1 at 0.3 eV, the lowest energy that is looked at, so no onset is given. A clear window, in which it stays under 1 just above the plasmon, is looked for only where the plasmon lies under 5 eV.", "Between 0.5 and 5 eV, a small sphere of it in water absorbs with its most prominent peak at 2.40 eV, where its cross-section for each volume is 40 μm² per μm³ and ε is −2.8 + 4.8i for the polarisation that absorbs most. By 5 eV that cross-section has risen further, to 48. The sphere's plasmon needs ε₁ near −3.5 and a small ε₂.", "From 6.17 eV to 7.45 eV, ε₁ is negative for one polarisation and positive for another, and that is the widest of several such stretches. But to count as hyperbolic it has to be larger in size than ε₂ in both, and no such range is 0.05 eV wide. Within that stretch it comes nearest at 6.88 eV, where ε is −1.3 + 5.6i along a, 2.3 + 6.2i along b and −0.64 + 5.9i along c."]}, "run_times": {"this_property": ["r²SCAN single point with independent-particle optics (8 atoms, 480 k-points, 64 empty bands, k·p interpolation between the k-points): 26 min on 4 vCPUs (AMD EPYC)."]}}